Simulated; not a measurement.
{"formula": "SiC", "space_group": "F-43m", "property": "the electronic and static permittivities, Born charges and optical vibrations at Γ", "method": {"name": "the dielectric response, starting from the crystal as relaxed in HSE06", "program": "our DFT code", "run_in": "HSE06", "as_run": ["Our DFT code calculated the response to a field and the vibrations at Γ by perturbation theory in HSE06, for the relaxed crystal."], "by_quantity": ["birefringence: HSE06, of the electrons alone, at long wavelengths; in size", "refractive index: HSE06, of the electrons alone, at long wavelengths"], "in_general": "Perturbation theory gives the electronic permittivity and, except in most magnets, the Born charges. Where it can't take the ground state's functional, another stands in. Harmonic vibrations give the ions' part. Against measurements, r²SCAN's electronic permittivity was typically 5% off (HSE06's 2%), at worst 31% high or 66% low, and the top frequency 3%. Across 120 crystals, r²SCAN's static permittivity was typically 4% off below 20, and 21% above. Our DFT code gives the electrons' response and force constants. A repeat uses VASP. Our own scripts take slopes where runs give only forces or Berry phases, impose symmetry and sum rules, find the modes, and apply Gonze and Lee's formulas."}, "notes": ["Our DFT code calculated the response to a field and the vibrations at Γ by perturbation theory in HSE06, for the relaxed crystal."], "values": {"electronic_permittivity": 6.37, "static_permittivity": 9.6, "refractive_index": 2.525, "birefringence": 0, "lowest_optical_vibration_at_Γ_in_cm⁻¹": 810, "highest_vibration_at_Γ_without_the_longitudinal_shift_in_cm⁻¹": 810, "highest_vibration_at_Γ_with_the_longitudinal_shift_in_cm⁻¹": 995}, "structure": {"cell": {"a": 4.349}, "sites": [["Si", "4a", 0, 0, 0], ["C", "4c", 0.25, 0.25, 0.25]], "relaxed_in": "HSE06", "starting_structure": "a measured one from the Crystallography Open Database"}, "notes_on_the_results": {"notes": ["Electronic permittivity ε∞, with the ions held: 6.37. Well below the gap and above the vibrations, the mean gives a refractive index of 2.525.", "Born charges in e, as means over directions: Si +2.73, C −2.73.", "Static permittivity, with the ions free and the cell held: 9.60. The ions' part comes from the vibration at 810 cm⁻¹, whose kinetic energy is 70% C and 30% Si.", "Optical vibrations at Γ, without the longitudinal shift, in cm⁻¹: 810* (×3). Those marked * are infrared-active. With the field that a long polar wave brings, the highest frequency in any direction is 995 cm⁻¹."]}, "run_times": {"this_calculation": ["Our DFT code, HSE06 DFPT Γ-point phonons with their ground state (2 atoms, 432 k-points): 7 s on 16 vCPUs (Intel Xeon).", "Our DFT code, HSE06 single point (2 atoms, 5×5×5 k-mesh): 1 s on 16 vCPUs (Intel Xeon).", "Our DFT code, HSE06 DFPT permittivity and Born charges with their ground state (2 atoms, 5×5×5 k-mesh, 6×6×6 k-mesh for the field's response in a reduced basis, 4×4×4 k-mesh for the exact exchange in that response): 1.8 min on 16 vCPUs (Intel Xeon).", "Together these used 31 vCPU-minutes."]}}